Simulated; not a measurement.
{"formula": "HgSe", "space_group": "P3_221", "property": "Pockels effect", "method": {"name": "r²SCAN perturbation theory for χ⁽²⁾, the Raman tensors and the Born charges, and r²SCAN+rVV10 finite displacements for the vibrations at Γ, in a clamped cell at 0 K and at low optical frequency", "program": "The DFT code, with our own scripts for combining those by Veithen, Gonze and Ghosez's formula", "known_error": "In our tests on three crystals whose gaps in r²SCAN are under 1.5 eV, CdSe's r was 0.9 times the measured one, GaAs's 1.4 times, and CuCl's had the wrong sign."}, "notes": ["r is in Voigt's notation, with x along a and z along c. Symmetry gives the entries that aren't listed, and all change sign in the inverted crystal.", "Each largest value is over all polarisations of the light and directions of the field. The field's sense, which isn't given, is the one that makes r positive, and its parts' signs follow that.", "A field E changes the refractive index n by −n³rE/2.", "A direction in square brackets is a lattice vector's.", "The tests that give the known error had no compound of Hg.", "The values leave out spin–orbit coupling.", "The remaining notes are on the crystal's structure and ground state.", "Without spin–orbit coupling, a narrow gap in r²SCAN+rVV10 of a compound of Sb, Te, Hg or Tl can be too wide as well as too narrow."], "values": {"largest_r_pm_per_V": 4.39, "largest_n3r_pm_per_V": 127, "largest_n3r_over_the_permittivity_along_the_field_pm_per_V": 6.28, "of_the_largest_r": {"light_polarised": "at θ = 78° from z and φ = −30° from x", "field": "along [110]", "electrons_part_pm_per_V": 1.45, "ions_part_pm_per_V": 2.95, "clamped_permittivity_along_the_field": 20.2, "vibrations_that_give_most": [{"frequency_cm-1": 71, "part_pm_per_V": 1.64, "kinetic_energy": "73% on Hg and 27% on Se"}, {"frequency_cm-1": 78, "part_pm_per_V": 1.13, "kinetic_energy": "82% on Se and 18% on Hg"}]}, "r_pm_per_V": {"r11": 4.2, "r41": -0.94}, "electrons_parts_pm_per_V": {"r11": 1.51, "r41": 0.0}, "ions_parts_pm_per_V": {"r11": 2.68, "r41": -0.94}, "refractive_indices_for_light_polarised": {"across c": 3.049, "along c": 3.43}}, "measured": ["Measured on HgSe (F-43m): refractive index 3.46 (at 589 nm)."], "structure": {"cell": {"a": 4.298, "c": 9.795}, "sites": [["Hg", "3a", 0.304, 0, "2/3"], ["Se", "3b", 0.4857, 0, "1/6"]], "relaxed_in": "r²SCAN+rVV10", "starting_structure": "a calculated one from the Materials Project"}, "ground_state": {"method": "r²SCAN+rVV10", "program": "dft", "energy_above_hull_meV_per_atom": 0, "magnetic_order": "none"}, "notes_on_the_results": {"notes": ["The electrons' response keeps r²SCAN's own gap, which is about 1.1 eV on its k-mesh, though a mesh can miss the band edges. The cell is clamped, as above its acoustic resonances, so the part that a piezoelectric strain adds is left out.", "The product n³r is largest for about the same light and field as r.", "The ratio of n³r to the clamped permittivity along the field is largest for about the same light and field as r."]}, "run_times": {"this_property": ["r²SCAN DFPT Raman tensors and χ⁽²⁾ with their ground state (6 atoms, 108 k-points, 1,176-point k-mesh for the field's response in a reduced basis): 51 min on 16 vCPUs (Intel Xeon).", "r²SCAN+rVV10 finite-difference Γ-point phonons with their ground state (6 atoms, 196 k-points): 70 s on 16 vCPUs (AMD EPYC).", "r²SCAN DFPT permittivity and Born charges with their ground state (6 atoms, 196 k-points, 256-point k-mesh for the field's response in a reduced basis): 2.9 min on 16 vCPUs (Intel Xeon).", "Together these used 15 vCPU-hours."]}}